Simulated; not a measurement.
{"formula": "CoNb2Se6", "space_group": "C2/m", "property": "one free layer's structure and bands, and the energy to peel it off the crystal", "method": {"name": "r²SCAN+rVV10", "program": "dft", "known_error": "Layers with moments or a Hubbard U are all but untested against measurement, and in our tests of r²SCAN+rVV10 on others its exfoliation energies lay within the wide scatter of measurements for three crystals and 35% under the one measurement for a fourth, and of gapless layers only graphene has been compared, whose work function it put 0.3 eV too low."}, "notes": ["The layer's values leave out spin–orbit coupling.", "The free layer keeps the order of spins that it has within the crystal, though the crystal as a whole is antiferromagnetic, and no other was tried.", "r²SCAN can give a metal moments that the real one lacks, so the layer's may be false, and so may the bands that it has with them.", "The shortest contact between the crystal's layers is Se–Se.", "The layer was relaxed with about 14 Å of vacuum between its images, keeping its symmetry, and wasn't tested for distortions or unstable vibrations. Its cell is converged to about 0.3% by its stress, with any steps made between relaxations in fixed cells.", "The space group and the ground state are the bulk crystal's, as are the sizes of the errors in the later notes, though their warnings about the method hold for the layer too.", "The remaining notes are on the crystal's structure and ground state.", "Without a U, r²SCAN+rVV10 can turn an insulating sulfide or selenide with moments into a metal, as r²SCAN did GaV₄S₈ in our tests, though most such metals had no gap in HSE06 either.", "r²SCAN+rVV10 can give a metal moments that are too large, or that the real one lacks, and can choose the wrong order."], "caution": "The crystal's structure or ground state is in some doubt; see the notes after the results.", "values": {"exfoliation_energy_meV_per_Å2": 22.1, "exfoliation_energy_meV_per_atom": 77, "layer_band_gap_eV": 0.0, "layer_states_at_fermi_level_per_eV_per_atom": 0.13, "layer_work_function_eV": 5.47, "layer_magnetic_order": "ferromagnetic", "layer_net_moment_μB_per_formula_unit": 0.74, "layer_thickness_between_outermost_nuclei_Å": 3.77, "layer_strain_when_freed_percent": {"least": -0.4, "greatest": 0.0}, "layer_spacing_in_the_crystal_Å": 6.25, "shortest_contact_between_layers_Å": 3.52}, "structure": {"free_layer": {"layer_group_in_its_standard_setting": "c2/m11", "cell": {"a": 3.388, "b": 9.399, "gamma": 100.38}, "columns": ["element", "x", "y", "height_Å", "moment_within_its_sphere_μB"], "atoms": [["Co", 0.0, 0.0, 0.0, 1.28], ["Nb", 0.3534, 0.7069, -0.442, -0.18], ["Nb", 0.6466, 0.2931, 0.442, -0.18], ["Se", 0.9268, 0.8536, -1.887, 0.01], ["Se", 0.1014, 0.2028, -1.378, 0.0], ["Se", 0.7569, 0.5138, -1.378, 0.01], ["Se", 0.2431, 0.4862, 1.378, 0.01], ["Se", 0.8986, 0.7972, 1.378, 0.0], ["Se", 0.0732, 0.1464, 1.887, 0.01]], "relaxed_in": "r²SCAN+rVV10"}, "bulk_crystal": {"cell": {"a": 12.656, "b": 3.387, "c": 10.391, "beta": 118.04}, "sites": [["Co", "2a", 0, 0, 0], ["Nb", "4i", 0.3232, 0, 0.7134], ["Se", "4i", 0.0014, 0, 0.2257], ["Se", "4i", 0.2076, 0, 0.1171], ["Se", "4i", 0.3415, 0, 0.4619]], "relaxed_in": "r²SCAN+rVV10", "starting_structure": "a calculated one from the Alexandria database"}}, "ground_state": {"method": "r²SCAN+rVV10", "program": "dft", "energy_above_hull_meV_per_atom": 60, "magnetic_order": "antiferromagnetic", "kind_of_order_is_decided_in_this_method": false}, "notes_on_the_results": {"notes": ["The remaining notes are on the crystal's structure and ground state.", "The magnetic order is undecided, since the lowest states are too close to rank with confidence."]}, "run_times": {"this_property": ["r²SCAN+rVV10 single point, 12 runs (spin-polarised): from 20 s (9 atoms, 96 k-points, cell with vacuum) to 13 min (18 atoms, 576 k-points) on 16 vCPUs, summing to 85 min.", "r²SCAN+rVV10 relaxation in a fixed cell, 4 runs (9 atoms, 96 k-points, spin-polarised, cell with vacuum): from 36 s to 92 s (both of those: 4 steps) on 16 vCPUs, summing to 3.7 min.", "r²SCAN+rVV10 single point with band energies (9 atoms, 96 k-points, bands at 114 k-points, spin-polarised, cell with vacuum): 28 s on 16 vCPUs (AMD EPYC).", "Together these used 24 vCPU-hours."]}}